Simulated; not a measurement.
{"formula": "SrCF", "space_group": "C2/m", "property": "band gap", "method": {"name": "HSE06, without phonons or spin–orbit coupling, but for the values that name the coupling", "program": "dft", "known_error": "In our tests on ten ionic halides to which it gave 4 to 6 eV, HSE06 was 1.1 to 2.6 eV narrower than the measured band gap."}, "notes": ["Coordinates of k are in the reciprocal axes of the conventional cell."], "structure": {"cell": {"a": 7.198, "b": 4.097, "c": 7.235, "beta": 95.52}, "sites": [["Sr", "4i", 0.1469, 0, 0.2676], ["C", "4i", 0.453, 0, 0.0682], ["F", "4i", 0.1775, 0, 0.613]], "relaxed_in": "r²SCAN", "starting_structure": "a calculated one from the Alexandria database"}, "values": {"band_gap_eV": 5.01, "gap_type": "indirect", "valence_top_at": "zone-boundary point k = (1, 0, −0.5)", "conduction_bottom_at": "zone-boundary point k = (0.5, 0.5, 0)", "least_direct_gap_eV": 5.2, "least_direct_gap_at": "zone-boundary point k = (0.5, 0.5, 0)", "band_gap_with_spin_orbit_eV": 5.01}, "ground_state": {"method": "r²SCAN", "program": "dft", "energy_above_hull_meV_per_atom": 16, "band_gap_eV": 3.97, "magnetic_order": "none"}, "notes_on_the_results": {"notes": ["Spin–orbit coupling doesn't change the gap in r²SCAN on this structure, and so is taken not to change HSE06's."]}, "run_times": {"this_property": ["HSE06 single point with band energies (6 atoms, 50 k-points, bands at 4 k-points): 8 s on 16 vCPUs (AMD EPYC).", "r²SCAN+SOC single point with band energies (6 atoms, 96 k-points, with a search for the band edges over many further k-points): 10 s on 16 vCPUs (AMD EPYC).", "Together these used 4.8 vCPU-minutes.", "Of these, the runs added for a study of the band edges with spin–orbit coupling (methods run: r²SCAN+SOC) used 2.7 vCPU-minutes.", "A calculation may also rest on runs that weren't added for it."]}}